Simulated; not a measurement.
{"formula": "BAsO4", "space_group": "I-4", "property": "Bader charges", "method": {"name": "r²SCAN, with Bader's analysis of the density", "program": "our DFT code", "known_error": "In our tests on over 100 crystals, our DFT code's and VASP's mean charges of an element differed by 0.01 e in the median, and by about 0.3 e at most, in perchlorates, where our DFT code's match a calculation with all the electrons."}, "notes": ["A Bader charge is not an oxidation state: in a salt it's usually smaller, and in an alloy it also counts how the atoms share the space.", "Our own script averages the atoms' charges, and gives any maximum of the density on a bond between two like atoms of a non-metal or metalloid to those atoms.", "The remaining notes are on the crystal's structure and ground state.", "The gap in r²SCAN is typically 20 to 30% too narrow, by our tests."], "values": {"mean_charges_e": {"B": 2.45, "As": 2.92, "O": -1.34}, "mean_basin_volumes_Å3": {"B": 1.1, "As": 7.4, "O": 15.0}}, "structure": {"cell": {"a": 4.486, "c": 6.813}, "sites": [["B", "2a", 0, 0, 0], ["As", "2c", 0, 0.5, 0.25], ["O", "8g", 0.1579, 0.2246, 0.1175]], "relaxed_in": "r²SCAN", "starting_structure": "a measured one from the Crystallography Open Database"}, "ground_state": {"method": "r²SCAN", "program": "our DFT code", "energy_above_hull_meV_per_atom": 0, "magnetic_order": "none"}, "notes_on_the_results": {"notes": ["The remaining notes are on the crystal's structure and ground state.", "An estimate puts this formula's other structure higher. It rests on a stored DFT result in our DFT code's r²SCAN+rVV10, shifted by a fit to the scale of our DFT code's r²SCAN. Only the shift depends on a structure that a learned potential relaxed."]}, "run_times": {"this_property": ["Our DFT code, r²SCAN single point with Bader charges (6 atoms, 576 k-points): 10 s on 4 vCPUs (Intel Xeon)."]}}